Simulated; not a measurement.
{"formula": "MgCoBO4", "space_group": "Pnma", "property": "point defect", "of": {"defect": "Co on Mg's site"}, "method": {"name": "HSE06 supercell at one k-point, with the atoms held where r²SCAN left them after a search in PBEsol, and corrected for its size", "program": "VASP 6.6.1, with our DFT code for the band gap and the permittivities, and pydefect 0.10.1 for the correction"}, "notes": ["Charges from +3 to −1 were calculated, in a supercell of 112 atoms whose images lie 10.3 Å apart. There, at one mean-value k-point, away from Γ, VASP relaxed 25 defect structures with PBEsol, and then, with r²SCAN, the best at each charge that the defect held. A relaxation stops, often at its first step in the second functional, once it is predicted to gain under 4 meV more in the first or 8 meV in the second, and that gain is counted. One that runs out of steps may have up to 50 meV left. The size correction (after Kumagai and Oba) uses a static permittivity of 6.6 to 9.0 by axis.", "Where Co has a partly filled d or f shell, its levels are less sure, since its structures and spins come from semilocal functionals, and a hybrid too can misplace such a shell.", "Only the nearest neighbours are listed, so longer bonds may be left out. The host's Co may turn high-spin beside a defect, which wasn't sought, so lower states may have been missed.", "HSE06 may make the gap of a non-magnetic compound of Co far too wide, as it does pyrite's by over 1 eV, so levels may lie nearer one edge or both than is given.", "The remaining notes are on the crystal's structure and ground state.", "The gap in r²SCAN is typically 20 to 30% too narrow, by our tests."], "caution": "Some of these results are doubtful; see the notes after them.", "structure": {"cell": {"a": 9.837, "b": 5.682, "c": 4.319}, "sites": [["Mg", "4c", 0.2264, 0.25, 0.4898], ["Co", "4a", 0, 0, 0], ["B", "4c", 0.414, 0.25, 0.9151], ["O", "4c", 0.0532, 0.25, 0.7426], ["O", "4c", 0.4173, 0.25, 0.2526], ["O", "8d", 0.1501, 0.5398, 0.2782]], "relaxed_in": "r²SCAN", "starting_structure": "a guess, made by putting other elements into another crystal's structure, and relaxing or resizing it with learned potentials"}, "values": {"host_band_gap_eV": 4.4, "stable_charges": [1, 0, -1], "transition_levels": [{"charges": "+1/0", "above_valence_band_eV": 1.31, "below_conduction_band_eV": 3.09}, {"charges": "0/-1", "above_valence_band_eV": 4.23, "below_conduction_band_eV": 0.18}]}, "ground_state": {"method": "r²SCAN", "program": "our DFT code", "energy_above_hull_meV_per_atom": 0, "magnetic_order": "none"}, "notes_on_the_results": {"notes": ["VASP then ran HSE06 on three of the defect's structures and on the perfect cell, with the atoms held. Those are the states that were stable in r²SCAN or might become so, with any other spin that lay lowest in PBEsol but that neither of the two could hold, and the hybrid hasn't tested any other charge. The valence-band top is the perfect cell's highest level, moved by r²SCAN's step from its k-point to the true top, and the gap of 4.4 eV is HSE06's by our DFT code.", "As the Fermi level rises through the gap, the defect's charge goes from +1 to 0, then −1. (+1/0) lies 1.31 eV above the valence-band top and 3.09 eV below the conduction-band bottom. (0/−1) lies 4.23 eV above the valence-band top and 0.18 eV below the conduction-band bottom.", "Counting from the valence-band top, the study from r²SCAN's energies, in the same gap, has (+1/0) at 2.15 eV.", "At a charge of +1, it has 6 O at 1.92 to 2.05 Å, where Mg had 6 O at 2.02 to 2.14 Å. At a charge of 0, with three unpaired electrons and 92% of the atoms' spin on one Co, it has 6 O at 2.02 to 2.16 Å, where Mg had 6 O at 2.02 to 2.14 Å. At a charge of −1, with two unpaired electrons and 69% of the atoms' spin on one Co, it has 6 O at 2.00 to 2.21 Å, where Mg had 6 O at 2.02 to 2.14 Å.", "At a charge of −1, HSE06 leaves a force of 2.3 eV/Å, net of any in the perfect cell, on an atom, so that state might gain up to some tenths of an eV by relaxing."], "on_the_method": {"known_error": "This sort of defect wasn't checked systematically, but donors' levels deeper than 0.1 eV were 0.3 eV from measured ones on average, and anion vacancies' 0.5 eV."}}, "run_times": {"this_property": ["Our DFT code, r²SCAN single point (28 atoms, 40 k-points): 10 s on 4 vCPUs (Intel Xeon).", "Our DFT code, HSE06 single point with band energies (28 atoms, 48 k-points, bands at 2 k-points): 2.0 min on 16 vCPUs (Intel Xeon).", "Our DFT code, r²SCAN single point with band energies (28 atoms, 105 k-points, bands at 4 k-points): 15 s on 4 vCPUs (Intel Xeon).", "Our DFT code, r²SCAN DFPT Γ-point phonons, permittivity and Born charges with their ground state (28 atoms, 60 k-points, further k-points of its own for the field's response): 1.7 min on 16 vCPUs (Intel Xeon).", "pydefect, finite-size charge corrections, 29 runs: 1 to 3 s each on 4 vCPUs, summing to 72 s.", "Its runs, timed or not, include those on the perfect crystal, and the semilocal search for the defect's structures."]}}